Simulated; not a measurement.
{"formula": "Cs2LiCo(CN)6", "space_group": "Fm-3m", "property": "Bader charges", "method": {"name": "r²SCAN, with Bader's analysis of the density", "program": "our DFT code", "known_error": "In our tests on over 100 crystals, our DFT code's and VASP's mean charges of an element differed by 0.01 e in the median, and by about 0.3 e at most, in perchlorates, where our DFT code's match a calculation with all the electrons."}, "notes": ["A Bader charge is not an oxidation state: in a salt it's usually smaller, and in an alloy it also counts how the atoms share the space.", "Our own script averages the atoms' charges, and gives any maximum of the density on a bond between two like atoms of a non-metal or metalloid to those atoms.", "The remaining notes are on the crystal's structure and ground state.", "The gap in r²SCAN is typically 20 to 30% too narrow, by our tests.", "r²SCAN puts the magnetic metals Cr, Fe and Co too low in energy beside many of their compounds, so this crystal's energy above the hull may be too high."], "structure": {"cell": {"a": 10.463}, "sites": [["Cs", "8c", 0.25, 0.25, 0.25], ["Li", "4a", 0, 0, 0], ["Co", "4b", 0.5, 0.5, 0.5], ["C", "24e", 0.3213, 0, 0], ["N", "24e", 0.2103, 0, 0]], "relaxed_in": "r²SCAN", "starting_structure": "a calculated one from the Materials Project"}, "values": {"mean_charges_e": {"Cs": 0.92, "Li": 0.92, "Co": 1.0, "C": 0.83, "N": -1.46}, "mean_basin_volumes_Å3": {"Cs": 40.3, "Li": 3.2, "Co": 7.6, "C": 10.2, "N": 21.9}}, "ground_state": {"method": "r²SCAN", "program": "our DFT code", "energy_above_hull_meV_per_atom": 49, "magnetic_order": "none"}, "run_times": {"this_property": ["Our DFT code, r²SCAN single point with Bader charges (16 atoms, 5×5×5 k-mesh): 19 s on 4 vCPUs (AMD EPYC)."]}}